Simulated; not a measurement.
{"material": "amorphous In₃₈Zn₃₆Ga₂₆ oxide", "family": "amorphous oxide semiconductors", "design": {"base": "In", "second": "Zn", "second_percent": 36, "third": "Ga", "third_percent": 26, "fourth": null, "fourth_percent": 0}, "nominal_atomic_percent": {"Ga": 11.21, "In": 16.38, "O": 56.9, "Zn": 15.52}, "method": "One cell of this glass, which learned potentials quenched from the melt and DFT then relaxed. One cell's values scatter about the glass's. Springs kept the hot anions from pairing. So fast a quench leaves more disorder than a real glass has, and the composition may really crystallise or unmix. VASP then calculated the cells in r²SCAN+rVV10 at one k-point, without spin. A cell counts as relaxed if no force is over 0.15 eV/Å. A learned potential proposes how the ions follow a strain or a field, and directions in which it slides are pinned. That can leave one cell's modulus a fifth too high. The moduli are Voigt's averages, an upper bound. Neighbours are counted within 1.32 times the cation's usual distance to its three nearest anions, and their means are over the cations. The mean bond length averages each kind of bond's median. The formation energy is from the elements' crystals and molecules, whose runs had their own cutoff and k-meshes, with no correction. The electrons' responses are plain r²SCAN's. ε∞ is from our DFT code, by perturbation theory on a 3×3×3 mesh, with the cells as VASP had relaxed them. The ions' part of κ is VASP's, with Born charges from a finite field at one k-point. The spectrum is VASP's, of independent electrons on a 3×3×3 mesh, with the empty bands raised by HSE06's shift. Tauc's line is fitted where α is 30,000 to 200,000 per cm, and no gap is given where it ends well below the cells' lowest transitions. The index is at 633 nm, from our DFT code's ε∞, with that spectrum's dispersion.", "check_against_measurements": {"summary": "Against measurements on dense films and bulk glasses of oxides and oxynitrides, this method's mean error, and its root-mean-square error in a change, were: density 1% low and 5% (45 cases); Young's modulus 18% low and 21% (29 cases); index 1% high and 3% (34 cases); dielectric constant κ 3% low and 37% (76 cases); Tauc gap 13% low and 23% (31 cases, and 1 with no value). Over amorphous materials of all sorts, they were 1% high and 2% for 50 bond lengths, and 1% high and 13% for 53 coordination numbers. No formation energy or thermal conductivity was compared. Those cases had ε∞ from VASP's finite field at one k-point, so the index and κ with our DFT code's ε∞ haven't been compared with measurements.", "properties": {"density": {"bar": "met", "least_change_taken_as_resolved": "12%"}, "Young's modulus": {"bar": "missed, with an error in a change of 21% (23% among films), against a bar of 11% and 64% for predicting no change", "least_change_taken_as_resolved": "26%"}, "refractive index": {"bar": "missed, with an error in a change of 4.1% among films, against a bar of 3.5% and 19% for predicting no change", "least_change_taken_as_resolved": "7%"}, "dielectric constant κ": {"bar": "missed, with an error in a change of 37% (45% among films), against a bar of 15% and 90% for predicting no change", "least_change_taken_as_resolved": "57%"}, "mean bond length": {"bar": "missed, with an error in a change of 2.7% among films, against a bar of 2% and 22% for predicting no change", "least_change_taken_as_resolved": "4%"}, "mean coordination number": {"bar": "missed, with an error in a change of 13% (15% among films), against a bar of 10% and 69% for predicting no change", "least_change_taken_as_resolved": "17%"}}}, "atoms_in_the_cell": {"Ga": 11, "In": 17, "O": 58, "Zn": 16}, "density_g_per_cm3": 6.083, "youngs_modulus_gpa": 118.293, "mean_coordination": 4.818, "mean_bond_length_angstrom": 2.038, "formation_energy_ev_per_atom": -1.775, "static_dielectric_constant": 12.68, "refractive_index": 2.108, "bulk_modulus_gpa": 116.033, "shear_modulus_gpa": 44.468, "electronic_dielectric_constant": 4.2, "hse06_gap_between_levels_at_gamma_ev": 2.417, "failures": [], "structure_from_the_learned_potential": {"cubic_cell_side_angstrom": 10.889, "positions_angstrom": {"Ga": [[4.224, 9.75, 8.221], [9.457, 10.412, 5.719], [6.312, 9.966, 4.476], [8.114, 5.726, 1.144], [9.374, 1.347, 8.223], [0.606, 3.99, 8.131], [3.383, 3.513, 6.244], [8.146, 8.514, 0.27], [3.704, 0.248, 5.46], [8.471, 6.678, 8.565], [9.799, 10.855, 0.209]], "In": [[3.611, 7.911, 4.79], [8.944, 3.973, 6.569], [10.755, 9.089, 8.422], [6.24, 2.513, 4.409], [5.126, 8.604, 1.824], [9.458, 2.046, 3.525], [2.468, 3.135, 3.369], [3.11, 5.953, 1.435], [2.149, 1.051, 8.611], [2.56, 6.772, 7.911], [2.301, 8.997, 10.88], [5.905, 3.495, 1.41], [0.181, 5.891, 10.462], [4.037, 0.726, 2.087], [5.625, 7.115, 9.805], [3.588, 3.957, 9.487], [9.419, 3.077, 0.171]], "O": [[0.675, 10.42, 0.353], [7.242, 7.998, 8.112], [8.203, 3.091, 4.903], [10.177, 8.862, 6.403], [8.132, 10.331, 4.439], [8.531, 0.066, 7.207], [5.548, 5.173, 9.042], [0.241, 3.274, 4.088], [10.331, 2.553, 7.211], [7.534, 3.983, 0.116], [0.128, 6.398, 3.885], [5.3, 3.339, 6.133], [6.326, 8.802, 0.101], [5.572, 0.736, 5.373], [1.744, 8.375, 8.944], [9.843, 4.961, 1.221], [3.572, 4.993, 7.442], [7.682, 2.571, 7.956], [4.263, 4.429, 0.528], [8.954, 7.49, 1.637], [3.11, 10.704, 7.133], [2.846, 9.92, 4.355], [4.624, 2.694, 2.995], [3.434, 10.513, 9.753], [2.803, 1.881, 5.198], [5.539, 1.422, 0.689], [9.024, 1.294, 10.044], [10.178, 7.074, 8.959], [1.941, 2.874, 7.389], [3.968, 7.406, 0.177], [10.209, 4.18, 9.483], [2.001, 2.393, 10.197], [10.734, 9.124, 3.444], [10.829, 5.084, 6.757], [6.73, 8.279, 3.373], [4.46, 2.257, 8.625], [7.774, 6.655, 10.381], [4.444, 7.916, 8.135], [0.194, 0.262, 8.356], [9.064, 9.469, 9.818], [1.251, 7.181, 0.861], [7.77, 5.344, 7.544], [5.838, 10.727, 8.379], [2.051, 1.224, 2.515], [10.629, 0.672, 4.801], [6.777, 5.304, 2.341], [1.762, 4.483, 1.923], [3.375, 9.712, 1.598], [7.466, 2.173, 2.596], [5.442, 6.409, 5.52], [1.78, 5.234, 9.251], [2.772, 4.571, 4.833], [5.684, 10.554, 2.809], [10.22, 1.7, 1.522], [1.996, 7.292, 5.924], [5.117, 9.143, 5.647], [8.485, 10.173, 1.376], [4.164, 7.023, 2.982]], "Zn": [[7.558, 9.883, 8.499], [0.064, 4.782, 2.83], [0.782, 2.091, 5.759], [5.546, 5.125, 7.003], [8.66, 9.006, 3.052], [6.024, 7.79, 6.7], [1.239, 1.45, 0.76], [7.053, 0.533, 1.643], [1.133, 5.41, 5.303], [6.13, 6.429, 3.734], [7.078, 3.987, 9.099], [0.273, 7.968, 5.068], [0.033, 7.59, 2.283], [5.017, 0.889, 9.874], [5.978, 1.715, 7.349], [1.167, 10.57, 3.54]]}}, "structure_relaxed_by_dft": {"cubic_cell_side_angstrom": 10.861, "positions_angstrom": {"Ga": [[4.203, 9.719, 8.189], [9.439, 10.391, 5.718], [6.309, 9.951, 4.471], [8.09, 5.705, 1.152], [9.329, 1.355, 8.198], [0.602, 3.978, 8.121], [3.391, 3.508, 6.214], [8.133, 8.489, 0.281], [3.7, 0.242, 5.434], [8.46, 6.656, 8.545], [9.78, 10.835, 0.224]], "In": [[3.622, 7.87, 4.798], [8.93, 3.98, 6.536], [10.731, 9.062, 8.41], [6.238, 2.522, 4.384], [5.112, 8.579, 1.83], [9.434, 1.999, 3.522], [2.453, 3.133, 3.349], [3.1, 5.931, 1.43], [2.128, 1.045, 8.573], [2.55, 6.749, 7.895], [2.298, 8.969, 10.85], [5.885, 3.48, 1.401], [0.18, 5.86, 10.457], [4.027, 0.722, 2.081], [5.617, 7.1, 9.774], [3.581, 3.944, 9.453], [9.382, 3.06, 0.194]], "O": [[0.689, 10.386, 0.323], [7.221, 7.98, 8.116], [8.197, 3.087, 4.876], [10.122, 8.82, 6.403], [8.126, 10.355, 4.411], [8.469, 0.078, 7.178], [5.533, 5.153, 9.033], [0.236, 3.246, 4.076], [10.301, 2.56, 7.19], [7.509, 3.973, 0.119], [0.1, 6.387, 3.895], [5.307, 3.351, 6.097], [6.308, 8.786, 0.111], [5.572, 0.752, 5.361], [1.751, 8.364, 8.91], [9.815, 4.925, 1.234], [3.567, 4.987, 7.418], [7.664, 2.576, 7.916], [4.236, 4.4, 0.532], [8.938, 7.453, 1.653], [3.076, 10.671, 7.1], [2.854, 9.873, 4.326], [4.608, 2.691, 2.988], [3.413, 10.494, 9.727], [2.808, 1.882, 5.163], [5.524, 1.419, 0.684], [8.973, 1.29, 10.024], [10.166, 7.055, 8.961], [1.939, 2.869, 7.354], [3.96, 7.376, 0.171], [10.16, 4.165, 9.47], [1.966, 2.417, 10.139], [10.712, 9.104, 3.434], [10.801, 5.099, 6.753], [6.719, 8.255, 3.394], [4.442, 2.248, 8.577], [7.752, 6.635, 10.362], [4.436, 7.881, 8.109], [0.176, 0.265, 8.31], [9.052, 9.444, 9.798], [1.254, 7.168, 0.858], [7.741, 5.349, 7.491], [5.819, 10.699, 8.353], [2.043, 1.227, 2.493], [10.625, 0.662, 4.798], [6.741, 5.278, 2.343], [1.734, 4.48, 1.912], [3.363, 9.685, 1.594], [7.463, 2.171, 2.568], [5.415, 6.409, 5.513], [1.776, 5.222, 9.24], [2.772, 4.579, 4.801], [5.668, 10.529, 2.804], [10.197, 1.661, 1.517], [1.988, 7.281, 5.914], [5.107, 9.137, 5.656], [8.47, 10.131, 1.389], [4.148, 7.002, 2.975]], "Zn": [[7.537, 9.869, 8.506], [0.038, 4.769, 2.851], [0.789, 2.089, 5.75], [5.561, 5.116, 6.994], [8.647, 8.969, 3.069], [6.032, 7.78, 6.684], [1.25, 1.449, 0.734], [7.041, 0.52, 1.629], [1.139, 5.41, 5.301], [6.11, 6.397, 3.736], [7.056, 3.965, 9.078], [0.282, 7.966, 5.066], [0.045, 7.566, 2.281], [4.997, 0.89, 9.843], [5.97, 1.698, 7.311], [1.183, 10.543, 3.512]]}}, "run_times": ["r²SCAN response to a field in our DFT code, 4 runs (100 to 102 atoms): 27 to 29 s each on one H100."]}